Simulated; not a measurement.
{"formula": "Pr(HF)(BF4)2F", "space_group": "P2_1/m", "property": "a calculation that gave no result", "of": {"calculation": "a search for hops in a learned potential", "settings": {"ion": "H", "by": "interstitial", "charge": 1}}, "method": {"name": "a search for hops in a learned potential, for the crystal as relaxed in r²SCAN", "program": "UPET 0.3.1, and our DFT code"}, "notes": ["The remaining notes are on the crystal's structure and ground state.", "Pr is calculated as trivalent, with its 4f electrons held in the core, so their moment and levels are left out. Its PAW file is pslibrary's, regenerated with an added f projector that was set by agreement with VASP.", "Pr's filled 4f level can really lie above the anions' bands, and narrow the gap greatly.", "The gap in r²SCAN is usually too narrow, unless a real 4f level lies inside it."], "structure": {"cell": {"a": 7.192, "b": 5.928, "c": 8.756, "beta": 112.88}, "sites": [["Pr", "2e", 0.2357, 0.25, 0.1582], ["B", "2e", 0.4219, 0.25, 0.8107], ["B", "2e", 0.739, 0.25, 0.5493], ["H", "2e", 0.9453, 0.25, 0.3636], ["F", "2a", 0, 0, 0], ["F", "2e", 0.2809, 0.25, 0.8868], ["F", "2e", 0.33, 0.25, 0.6428], ["F", "2e", 0.5757, 0.25, 0.3959], ["F", "2e", 0.9192, 0.25, 0.525], ["F", "2e", 0.9522, 0.25, 0.2561], ["F", "4f", 0.2695, 0.5575, 0.3605], ["F", "4f", 0.4527, 0.5573, 0.1322]], "relaxed_in": "r²SCAN", "starting_structure": "a calculated one from the Materials Project"}, "ground_state": {"method": "r²SCAN", "program": "our DFT code", "energy_above_hull_meV_per_atom": 0, "magnetic_order_without_4f_moments": "none"}, "notes_on_the_results": {"notes": ["No barrier is given for interstitial H⁺ in all three directions, since the search in the learned potential failed to reach the saddle of a hop that may decide the barrier. So DFT had no sound path to calculate. The search ran in the learned potential PET-OMat, in a supercell of 56 atoms that repeats every 8.9 Å, with the crystal's lattice held. The interstitial and its saddles were then relaxed again in a cell of 280 atoms (14.8 Å), whose energies are given. The potential has no notion of charge. The interstitial can rest in several forms. Form A is at (0.89, 0.11, 0.11), with 1 F at 1.06 Å, 1 more F at 1.28 Å and 1 H at 2.08 Å. Form B, which is 0.05 eV lower, is at (0.07, 0.75, 0.04), with 2 F at 1.16 Å. Form C, which is 0.16 eV higher, is at (0.12, 0.05, 0.90), with 1 F at 0.99 Å. Form D, which is 0.24 eV higher, is at (0.07, 0.61, 0.14), with 1 F at 1.00 Å. Form E, which is 0.36 eV higher, is at (0.70, 0.12, 0.19), with 1 F at 1.04 Å, 1 more F at 1.33 Å and 1 H at 1.77 Å. Form I, which is 0.42 eV higher, is at (0.01, 0.01, 0.64), with 1 F at 1.02 Å, 1 more F at 1.39 Å and 1 H at 1.78 Å. Form N, which is 0.51 eV higher, is at (0.64, 0.54, 0.02), with 1 F at 1.01 Å. Form F is 0.32 eV higher, G is 0.34 eV higher, H is 0.35 eV higher, J is 0.45 eV higher, K is 0.49 eV higher, L is 0.39 eV higher, M is 0.53 eV higher, O is 0.64 eV higher and P is 0.72 eV higher. Energies are counted from the interstitial's lowest form. The interstitial's lowest hops are one from form B to form C, of 2.27 Å, with its saddle at 0.24 eV; one from form A to form D, of 2.33 Å in the ac plane, at 0.29 eV; one from form C to form D, of 2.53 Å, at 0.29 eV; one from form A to form D, of 1.82 Å, at 0.36 eV (0.20 in the smaller cell); one from form E to form N, of 2.45 Å, at 0.58 eV in the smaller cell. A saddle that is given only for the smaller cell couldn't be followed into the larger. Of 80 candidate hops, 31 were followed to a saddle. The search dropped 2 of the 80 beforehand, for lying over about 5 eV halfway or for sliding to another resting place. As the potential relaxes them, without DFT, the hops that it followed to a saddle cross the crystal in all three directions at 2.26 eV, which is at best an upper limit. That figure doesn't count as a value. Halfway along, and roughly relaxed by the potential in the smaller cell, 3 hops whose saddles weren't reached lie at 0.66 eV (though its saddle is probably over 0.73), 0.89 eV and 1.50 eV. The search broke down there, so that is no result. One of their bands had its highest image at 1.96 eV when given up, which is no result either. Every barrier, place, length and energy here, but the perfect crystal's, comes from structures that the learned potential relaxed and DFT didn't. The potential's own figures are also in doubt, since the interstitial's forms shift against each other by 0.17 eV between supercells of 56 and 280 atoms. Fixed settings of the search for hops, unless a run says otherwise: BFGS relaxes the defect's forms to 0.015 eV/Å or for 150 steps, whichever comes first. Each hop is first relaxed halfway along, in up to 5 of the roomiest ways past the atoms in between. Only hops that may bear on a barrier, and a few more, get a band, by one of those ways. Another way gets one only if its middle lies below that band's top, so a lower way can be missed. A band starts with 5 to 9 images between its ends, and has springs of 1 eV/Å² and the improved tangent. FIRE moves it to 0.3 eV/Å or for 25 steps, and then, with its top image climbing and looser limits for the others, to 0.04 eV/Å or for 80 steps. A band that passes a resting place is split there. A top image that hasn't settled is then moved on its own, by BFGS. A hop is given up if its ends relax to other places, if over 0.12 eV/Å is left on its top image, or if an atom jumps over 2.2 Å between images. In a larger cell BFGS relaxes each form and saddle to 0.01 eV/Å or for 110 steps, with a saddle kept from moving along its unstable mode, or along its band if none is found. It counts as lost there if its fastest atom's distance to one of its 4 nearest neighbours changes by over 0.3 Å. Any band still running 120 minutes into the search is stopped, and so is any relaxation at 180 minutes. Fixed settings of the denser bands in PET-OMat: up to 12 hops that still have no saddle, and may decide the easiest path or the barrier that was asked for, get such bands from two starts, and keep the lower. Those have 7 to 35 images between their ends, whatever number the run has set, and springs of 5 eV/Å². FIRE moves them whole for up to 250 steps, and only then do their top images climb, by BFGS. They are given up 220 minutes into the search, and in this potential the search's other two limits on time are 180 minutes longer than usual. Within one search, any second potential only recalculates the energies, with no atom moved, and its figures aren't given here."]}, "run_times": {"this_calculation": ["The learned potential PET-OMat, relaxations and nudged elastic bands for an interstitial's hops, then single points of the smaller cell in MACE-MPA-0 (57 atoms, at least 31 paths, minima and saddles relaxed again with 281 atoms): 4.1 h on 16 vCPUs (Intel Xeon)."]}}